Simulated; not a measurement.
{"formula": "BaSr3Sb2O", "space_group": "I4mm", "property": "Seebeck coefficient against doping and temperature", "of": {"carriers": "electrons"}, "method": {"name": "Boltzmann equation at a constant relaxation time, on HSE06's bands with spin–orbit coupling, as our own script fitted them to its levels and r²SCAN's", "program": "The DFT code and BoltzTraP2 26.3.1", "known_error": "In our tests on 16 doped crystals with gaps under 1 eV in r²SCAN, it missed 66 measured coefficients by 20 μV/K in the median, and nine in ten by under 70. Our checks add no k-points between the lines that a note describes, so a value can occasionally be off by several times what they show, above all where many bands cross near an edge, as in a supercell."}, "notes": ["Each mass is that of one parabolic band with as many electrons and the same conductivity or Seebeck coefficient.", "The values without an axis are for grains of all orientations side by side.", "While one sign of carrier conducts, the coefficient depends on how the relaxation time changes with energy, and not on its length. The second set of values has scattering in proportion to the density of states, which in doped crystals missed measurements by more, nearly always falling short, and sometimes had the wrong sign.", "The highest power factor is sought among the dopings of 10¹⁷ to 10²¹ per cm³ that give the coefficient the carriers' own sign, and leave the Fermi level within 0.5 eV of the gap.", "Doping only moves the Fermi level in the static crystal's bands, which is crude at 10²¹ per cm³. Phonon drag and polarons are left out, and whether the crystal can be so doped or so heated isn't calculated.", "The remaining notes are on the crystal's structure and ground state.", "Without spin–orbit coupling, a narrow gap in r²SCAN+rVV10 of a compound of Sb, Te, Hg or Tl can be too wide as well as too narrow.", "With spin–orbit coupling a gap in r²SCAN+rVV10 is usually too narrow, so it needn't be nearer the real one than the gap without."], "caution": "Some of these results are doubtful; see the notes after them.", "structure": {"cell": {"a": 5, "c": 17.686}, "sites": [["Ba", "2a", 0, 0, 0], ["Sr", "2a", 0, 0, 0.3366], ["Sr", "4b", 0, 0.5, 0.1767], ["Sb", "2a", 0, 0, 0.5397], ["Sb", "2a", 0, 0, 0.8085], ["O", "2a", 0, 0, 0.1905]], "relaxed_in": "r²SCAN+rVV10", "starting_structure": "a calculated one, made by putting other elements into a structure from the Materials Project or the Crystallography Open Database and relaxing it with the learned potential PET-OMat"}, "values": {"net_doping_per_cm3": [1e+18, 1e+19, 1e+20, 1e+21], "seebeck_coefficient_microvolt_per_K": {"300 K": [-335, -153, -45, null], "600 K": [-428, -236, -87, null], "900 K": [-485, -291, -125, null]}, "seebeck_coefficient_with_scattering_by_density_of_states_microvolt_per_K": {"300 K": [-286, -110, -14, null], "600 K": [-370, -180, -35, null], "900 K": [-421, -227, -62, null]}, "seebeck_coefficient_by_axis_microvolt_per_K": {"a": {"300 K": [-335, -153, -45, null], "600 K": [-428, -236, -89, null], "900 K": [-486, -293, -128, null]}, "c": {"300 K": [-338, -156, -41, null], "600 K": [-427, -234, -68, null], "900 K": [-472, -276, -90, null]}}, "conductivity_over_relaxation_time_1e18_per_ohm_m_s": {"300 K": [0.12, 1.1, 8.6, null], "600 K": [0.1, 1.0, 8.1, null], "900 K": [0.092, 0.9, 7.5, null]}, "conductivity_over_relaxation_time_by_axis_1e18_per_ohm_m_s": {"a": {"300 K": [0.16, 1.5, 12, null], "600 K": [0.14, 1.4, 11, null], "900 K": [0.13, 1.2, 10, null]}, "c": {"300 K": [0.03, 0.29, 2.3, null], "600 K": [0.027, 0.27, 2.1, null], "900 K": [0.023, 0.23, 1.7, null]}}, "undoped_seebeck_coefficient_microvolt_per_K": {"600 K": -166, "900 K": -154}, "undoped_seebeck_coefficient_with_scattering_by_density_of_states_microvolt_per_K": {"600 K": -611, "900 K": -441}, "undoped_seebeck_coefficient_by_axis_microvolt_per_K": {"a": {"600 K": -121, "900 K": -127}, "c": {"600 K": -931, "900 K": -602}}, "undoped_conductivity_over_relaxation_time_1e18_per_ohm_m_s": {"600 K": 6.5e-05, "900 K": 0.0043}, "undoped_conductivity_over_relaxation_time_by_axis_1e18_per_ohm_m_s": {"a": {"600 K": 9.2e-05, "900 K": 0.0061}, "c": {"600 K": 1.1e-05, "900 K": 0.00075}}, "undoped_carriers_of_each_sign_per_cm3": {"600 K": 370000000000000.0, "900 K": 2.9e+16}, "fermi_level_above_the_conduction_band_bottom_eV": {"300 K": [-0.03, 0.04, 0.23, null], "600 K": [-0.13, 0.0, 0.21, null], "900 K": [-0.25, -0.06, 0.19, null]}, "conductivity_mass_in_electron_masses": {"300 K": [0.24, 0.25, 0.33, null], "600 K": [0.27, 0.28, 0.35, null], "900 K": [0.31, 0.31, 0.37, null]}, "seebeck_mass_in_electron_masses": {"300 K": [0.29, 0.29, 0.32, null], "600 K": [0.3, 0.3, 0.33, null], "900 K": [0.31, 0.32, 0.34, null]}, "highest_power_factor_over_relaxation_time_1e10_W_per_m_K2_s": {"300 K": 2.6, "600 K": 6.9, "900 K": 12}, "doping_at_that_power_factor_per_cm3": {"300 K": 1e+19, "600 K": 4e+19, "900 K": 7e+19}, "seebeck_coefficient_at_that_power_factor_microvolt_per_K": {"300 K": -138, "600 K": -142, "900 K": -146}, "gap_of_these_bands_eV": 1.13}, "ground_state": {"method": "r²SCAN+rVV10", "program": "dft", "energy_above_hull_meV_per_atom": 0, "magnetic_order": "none"}, "notes_on_the_results": {"notes": ["The bands are r²SCAN's, corrected by a fit to HSE06's own levels at 46 k-points. Near the edges the fit misses a point that is left out of it by about 1 meV, on average.", "The bands have a gap of 1.13 eV, against a gap of 0.93 eV in r²SCAN with spin–orbit coupling.", "Within 0.3 eV of their bottom, the conduction bands have minima at the zone-boundary point k = (0, 0, 1) (one valley). Here k is in the reciprocal axes of the conventional cell. Valleys with a barrier of under 15 meV between them count as one. Where two bands cross, the interpolation can make the crossing look like a valley.", "The sums count the calculated bands' states within 1.2 eV of the band edges, with BoltzTraP2's limit on the Fermi function's argument (fd._FD_XMAX) set to 60. For the second set, our script finds the mean squared velocity at each energy in bins of 0.005 meV, on up to eight randomly shifted k-meshes.", "BoltzTraP2 interpolated the bands from 157 k-points that symmetry leaves distinct, and misses further points near the edges by about 1 meV. The crystal's lattice planes lie up to 8.8 Å apart, so each k-point near a band edge was put on a line of 12 across the zone, at right angles to those planes. As a check, the sums were repeated with lines of half as many, and with a Fourier series that is smoother from one line to the next, each time with other random shifts. That changes the given tables of Seebeck coefficients and conductivities by 1% or less, with a coefficient's size taken as at least 86 μV/K and at most 500.", "The undoped values hang on the gap, and the coefficient above all on the assumption that electrons and holes have the same relaxation time. At 600 and 900 K they hold only for a perfect crystal, since a real one's defects can outnumber so few carriers. At 300 K so few carriers cross the gap that they aren't given.", "A null Seebeck coefficient at one doping is where the Fermi level would lie over 0.5 eV beyond the gap, which wasn't calculated."]}, "run_times": {"this_property": ["r²SCAN single point, 2 runs (7 atoms): 10 s (243 k-points) and 11 s (75 k-points) on 4 vCPUs (AMD EPYC).", "r²SCAN single point with band energies, 6 runs (7 atoms, 75 k-points): from 8 s (bands at 6 k-points) to 19 s (bands at 50 k-points) on 4 vCPUs (AMD EPYC), summing to 70 s.", "r²SCAN+SOC single point with band energies, 3 runs (7 atoms, 75 k-points): from 15 s (bands at 30 k-points) to 18 s (bands at 39 k-points) on 16 vCPUs (AMD EPYC), summing to 49 s.", "r²SCAN+SOC single point with band energies (7 atoms, 75 k-points, bands at 6 k-points): 22 s on 4 vCPUs (AMD EPYC).", "Gaussian-process model of a hybrid's correction to the bands, 3 runs: 1 s each on 4 vCPUs, summing to 3 s.", "HSE06+SOC single point with band energies, 2 runs (7 atoms, 25 k-points, light settings): 1.8 min (bands at 18 k-points) and 1.9 min (bands at 22 k-points) on 16 vCPUs (AMD EPYC).", "r²SCAN+SOC single point with band energies (7 atoms, 75 k-points, bands at 86 k-points): 72 s on 16 vCPUs (Intel Xeon).", "BoltzTraP2, band interpolation and Boltzmann transport, 3 runs (7 atoms, 14 bands): from 12 s (157 irreducible k-points) to 18 s (106 irreducible k-points) on 4 vCPUs (AMD EPYC), summing to 48 s.", "BoltzTraP2, band interpolation and search for valleys (7 atoms, 14 bands, 77 irreducible k-points): 4 s on 4 vCPUs (AMD EPYC).", "Together these used 1.7 vCPU-hours."]}}